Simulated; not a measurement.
{"material": "HfO2 with Y on 12.5% of the cation sites, Si on 6.25% of the cation sites and compensating vacancies on 3.12% of the O sites, stress-free", "series": ["Fluorite oxides with 4 Y on cation sites, 2 Si on cation sites and 2 anion vacancies, in a cell of 32 formula units, stress-free: the host changes", "HfO2 with 4 X on cation sites, 2 Si on cation sites and 2 anion vacancies, in a cell of 32 formula units, stress-free: the element X changes", "HfO2 with 2n Y on cation sites, n Si on cation sites and n anion vacancies, in a cell of 32 formula units, stress-free: the number n changes", "HfO2 with 4 Y on cation sites, 2 X on cation sites and 2 anion vacancies, in a cell of 32 formula units, stress-free: the element X changes"], "method": "Plane-wave PAW DFT in our DFT code, with static nuclei, in a neutral periodic cell of 32 formula units, Hf26Y4Si2O62. Structures were searched with the learned potential PET-MAD, which also proposed the steps, and relaxed on r²SCAN+rVV10's forces at the k-point (¼, ¼, ¼). Values in r²SCAN, PBEsol and LDA are each relaxed again in that functional, on its own lattice, and HSE06's are single points on the r²SCAN+rVV10 structures. Energies, gaps and charges are taken on four k-points that include Γ, after a search for lower electronic states, which also tries spin in the main method, and in the others if the gap is narrow. A gap is between the last filled and the first empty level there, a defect's included. The smooth cutoff is centred at 570 eV, or 510 eV in HSE06. The cell's edges are free and its angles held. The polar phase's long axis is a, its polar and spacer layers alternate along b, and its polar axis is c. Space groups are those of the pure oxides. The starting state was tested for a plateau by relaxing its atoms further, towards 0.001 eV/Å, and then its cell if they moved, and any fall of over 0.5 meV per formula unit was kept. The reversed states and any minimum on a route weren't tested so. The cations are in one fixed quasi-random arrangement. Coordinations are Hoppe's effective ones, with their weighted bond lengths. The dopants' and vacancies' sites aren't searched again in the reversed state, so it can differ in energy. Uniform reversal is a climbing elastic band on which the rows of anions along c are held in step, as is the ions' net shift along a and b. The atoms are otherwise free. A barrier is its top over the starting state. That top wasn't tested for a second unstable direction, so a lower way may lie beside it. The polarisation is half the charge that a reversal moves along c, by Berry phases. Those phases, and the images' and the reversed state's energies, are at (¼, ¼, ¼). The steepest slope is the field along c at which the band's own path would run downhill throughout. Nothing is relaxed in a field, so it only estimates the intrinsic coercive field. Real films switch by nuclei and moving walls, at lower fields. The free path holds no atoms, and its barrier depends on the cell's size. It was searched with PET-MAD, on which its way between the saddles rests. The other methods have only the saddle that is highest in the main one.", "known_errors": ["The checks against measurements give mean differences, for r²SCAN+rVV10 unless another method is named. Our marks were set beforehand. A value's is in brackets, and changes between compositions or stresses have to be within 50% of their size, with 80% going the right way.", "The polarisation by the tetragonal route, against spontaneous ones inferred from Y-doped HfO2 films: 12% off on 3 values (mark 20%). This met our marks.", "That polarisation, against √3 times the remanent one of (111) HfO2 films with Ce, Y or Zr: 2.1 times as large on 5 values (mark 20%); the changes are 46% off; 2 of 2 go the right way. This missed our marks. A remanent value counts only the part of a film that is polar and switches.", "The steepest slope of a uniform reversal's energy against its polarisation, on the route where it's least, against the coercive fields along c of (111) HfO2 films with Ce, Y or Zr: 7.7 times as large on 5 values (mark 50%). This missed our marks. Films switch by nuclei and moving walls.", "Barriers have no measured values. Other dopants weren't checked, nor the effects of vacancies or strain.", "VASP's r²SCAN+rVV10 differs by 4% on 22 barriers (of 74 meV per formula unit on average).", "In undoped crystals, on 24 barriers (of 106 meV per formula unit on average), the differences from the RPA are 5% for r²SCAN+rVV10, 7% for r²SCAN, 5% for PBEsol, 9% for LDA and 12% for HSE06.", "The free path is searched twice, the second time harder, and the lower sound one is kept. ", "Our DFT code warns that the Berry phases' mesh is coarse, but 2×2×4 k-points changed 15 polarisations by 0.3% at most.", "Another quasi-random arrangement of the dopants changed 48 uniform barriers by 11% on average, and 37 meV per formula unit at most."], "doubts": ["Some of these results are doubtful; see the notes after them."], "starting_state": {"r²SCAN+rVV10": {"a_b_c_A": [5.259, 5.058, 5.093], "volume_per_cation_site_A3": 33.87, "by_element": {"Y": {"coordination": 6.7, "bond_A": 2.28, "bader_charge_e": 2.26}, "Hf": {"coordination": 6.3, "bond_A": 2.115, "bader_charge_e": 2.72}, "Si": {"coordination": 4.0, "bond_A": 1.664, "bader_charge_e": 3.3}, "O": {"coordination": 3.0, "bond_A": 2.065, "bader_charge_e": -1.39}}, "mean_anion_shifts_from_fluorite_A": {"tetragonal_along_a": 0.321, "polar_along_c": 0.208, "antipolar_along_c": 0.224}}, "gap_eV": {"r²SCAN+rVV10": 4.4, "HSE06": 5.53}}, "uniform_reversal": {"by the tetragonal structure": {"motion": "The threefold oxygens go back through their fluorite sites, and the same layers end polar.", "no_band_to_a_reversed_state": "In r²SCAN+rVV10 the reversed state relaxed to a structure nearer to the tetragonal phase. It ended 0.40 Å rms from the pure tetragonal phase, with 7 atoms over 0.7 Å from its sites, and 17% of the way to the polar phase.", "r²SCAN+rVV10": {"tetragonal_minimum": "a distorted one, in which only 46% of the Hf and Zr that could have eight bonds keep them", "anions'_mean_travel_against_the_cations_A": 0.235, "effective_charge_of_an_anion_over_that_travel_e": -1.96, "images": {"charge_switched_uC_per_cm2": [0.0, 6.3, 14.2, 19.6, 27.1, 35.4, 42.2], "largest_force_left_eV_per_A": 0.03}}, "top": {"r²SCAN+rVV10": {"a_b_c_A": [5.25, 5.066, 5.092], "volume_per_cation_site_A3": 33.86, "by_element": {"Y": {"coordination": 6.7, "bond_A": 2.282, "bader_charge_e": 2.26}, "Hf": {"coordination": 6.1, "bond_A": 2.111, "bader_charge_e": 2.73}, "Si": {"coordination": 4.0, "bond_A": 1.66, "bader_charge_e": 3.3}, "O": {"coordination": 2.9, "bond_A": 2.062, "bader_charge_e": -1.4}}, "mean_anion_shifts_from_fluorite_A": {"tetragonal_along_a": 0.291, "polar_along_c": 0.121, "antipolar_along_c": 0.149}}, "gap_eV": {"r²SCAN+rVV10": 4.7, "HSE06": 5.83}}}, "with the layers changing roles": {"motion": "The spacer layers turn polar as the polar ones turn into spacers. Halfway is the Pbcn structure, or the tetragonal one where the antipolar shift vanishes.", "no_band_to_a_reversed_state": "In r²SCAN+rVV10 the reversed state relaxed to a structure nearer to the tetragonal phase. It ended 0.38 Å rms from the pure tetragonal phase, with 4 atoms over 0.7 Å from its sites, and 18% of the way to the polar phase."}, "across the cation planes": {"motion": "The threefold oxygens go on through a plane of cations, by the Pbcm structure. That moves charge the opposite way to the other two routes.", "polarisation_uC_per_cm2": {"r²SCAN+rVV10": 74.9, "r²SCAN": 77.8, "PBEsol": 74.5, "LDA": 74.5}, "steepest_slope_as_a_field_there_and_back_MV_per_cm": {"r²SCAN+rVV10": [19.3, 30.6], "r²SCAN": [19.4, 31.3], "PBEsol": [18.8, 29.9], "LDA": [20.9, 27.7]}, "r²SCAN+rVV10": {"anions'_mean_travel_against_the_cations_A": 0.811, "effective_charge_of_an_anion_over_that_travel_e": -2.01, "images": {"charge_switched_uC_per_cm2": [0.0, 8.4, 18.2, 27.8, 39.5, 52.7, 68.3, 84.6, 100.6, 114.4, 126.2, 136.4, 142.7, 149.7], "largest_force_left_eV_per_A": 0.08}}, "top": {"r²SCAN+rVV10": {"a_b_c_A": [5.285, 5.013, 5.021], "volume_per_cation_site_A3": 33.26, "by_element": {"Y": {"coordination": 6.8, "bond_A": 2.284, "bader_charge_e": 2.25}, "Hf": {"coordination": 6.1, "bond_A": 2.112, "bader_charge_e": 2.71}, "Si": {"coordination": 4.0, "bond_A": 1.659, "bader_charge_e": 3.29}, "O": {"coordination": 2.8, "bond_A": 2.053, "bader_charge_e": -1.39}}, "mean_anion_shifts_from_fluorite_A": {"tetragonal_along_a": 0.362, "polar_along_c": 0.658, "antipolar_along_c": 0.636}}, "gap_eV": {"r²SCAN+rVV10": 4.1, "HSE06": 5.17}}}}, "r²SCAN+rVV10_structure_at_the_top_across_the_cation_planes": {"cell_A": [[10.571, 0.0, 0.0], [0.0, 10.026, 0.0], [0.0, 0.0, 10.043]], "fractional_positions": {"Y": "0.0151 0.0035 0.9676; 0.5037 0.4992 0.4625; 0.4930 0.7450 0.7169; 0.7248 0.4983 0.2188", "Hf": "0.0129 0.0055 0.4686; 0.9815 0.2222 0.2233; 0.9893 0.2377 0.7103; 0.0161 0.5136 0.9732; 0.0061 0.5197 0.4769; 0.9780 0.7475 0.2157; 0.9835 0.7359 0.7341; 0.2384 0.0164 0.2055; 0.2317 0.0026 0.7373; 0.2677 0.2456 0.9583; 0.2696 0.2045 0.4830; 0.2346 0.5098 0.7386; 0.2777 0.7418 0.9715; 0.2657 0.7440 0.4969; 0.5303 0.0057 0.9586; 0.5125 0.0143 0.4668; 0.4808 0.2463 0.7220; 0.5182 0.5115 0.9580; 0.4826 0.7382 0.1986; 0.7287 0.9991 0.2194; 0.7416 0.0271 0.7268; 0.7728 0.2403 0.9832; 0.7724 0.2475 0.4664; 0.7348 0.5149 0.7042; 0.7699 0.7343 0.9723; 0.7566 0.7360 0.4480", "Si": "0.2095 0.5693 0.2658; 0.5239 0.2222 0.1998", "O": "0.1408 0.1670 0.1005; 0.1252 0.1396 0.3471; 0.1235 0.1418 0.5998; 0.1277 0.1586 0.8441; 0.1627 0.4293 0.3349; 0.0530 0.4240 0.7237; 0.1937 0.4247 0.9500; 0.1392 0.6150 0.1239; 0.1207 0.6730 0.3578; 0.1210 0.6397 0.6041; 0.1257 0.6548 0.8585; 0.0628 0.9280 0.2148; 0.1850 0.9194 0.5023; 0.0521 0.9206 0.7384; 0.2134 0.9341 0.9683; 0.3928 0.1577 0.1305; 0.3562 0.0727 0.3614; 0.3755 0.0840 0.6117; 0.3789 0.0976 0.8588; 0.4282 0.3043 0.5007; 0.2968 0.3209 0.7170; 0.4441 0.3312 0.9270; 0.3872 0.5995 0.0795; 0.3483 0.6151 0.3244; 0.3528 0.5830 0.5870; 0.3787 0.5999 0.8387; 0.3047 0.8301 0.1906; 0.4402 0.8304 0.5000; 0.2962 0.8180 0.7368; 0.4545 0.8254 0.9757; 0.6264 0.1542 0.0924; 0.6033 0.1536 0.3297; 0.6281 0.1426 0.5870; 0.6376 0.1636 0.8446; 0.5274 0.3807 0.2198; 0.6999 0.4260 0.4598; 0.5632 0.4249 0.7118; 0.6933 0.4157 0.9917; 0.6263 0.6515 0.0876; 0.6079 0.6558 0.3359; 0.6392 0.6534 0.5873; 0.6395 0.6372 0.8446; 0.5481 0.9277 0.2094; 0.6855 0.9223 0.4415; 0.5710 0.9393 0.7625; 0.7088 0.9280 0.9985; 0.8730 0.0985 0.1024; 0.8732 0.0914 0.3442; 0.8792 0.0950 0.5911; 0.8761 0.1280 0.8424; 0.8128 0.3091 0.2416; 0.9602 0.3255 0.4584; 0.8143 0.3312 0.6758; 0.9503 0.3319 0.0157; 0.8848 0.5924 0.1037; 0.8832 0.5963 0.3489; 0.8768 0.6169 0.5976; 0.8778 0.5905 0.8483; 0.7998 0.8149 0.2233; 0.9341 0.8292 0.4512; 0.8141 0.8383 0.7612; 0.9567 0.7987 0.9992"}}, "notes_on_the_results": {"doubts": ["The cell that is listed as the polar phase is strongly distorted, and lies 27% of the way to the tetragonal phase. The other energies count from it."]}, "run_times": ["tighter r²SCAN+rVV10 relaxations of the phases in our DFT code, 12 runs (94 atoms): 63 to 384 s each on 8 vCPUs (AMD EPYC, Intel Xeon).", "one route's r²SCAN+rVV10 relaxations and elastic bands in our DFT code, with starts and steps from PET-MAD, 3 runs (94 atoms): 435 to 3,612 s each on 8 vCPUs (AMD EPYC, Intel Xeon).", "a search for paths with PET-MAD, and its r²SCAN+rVV10 saddles in our DFT code, 2 runs (94 atoms): 999 to 1,274 s each on 16 vCPUs (AMD EPYC, Intel Xeon).", "r²SCAN+rVV10 single points in our DFT code, with a search for lower electronic states and Bader charges (94 atoms): 1,094 s on 8 vCPUs (AMD EPYC).", "the phases, bands and saddle relaxed again in r²SCAN, in our DFT code, with steps from PET-MAD (94 atoms): 781 s on 8 vCPUs (AMD EPYC).", "tighter r²SCAN relaxations of the phases in our DFT code (94 atoms): 904 s on 8 vCPUs (Intel Xeon).", "r²SCAN single points in our DFT code, with a search for lower electronic states (94 atoms): 528 s on 8 vCPUs (AMD EPYC).", "the phases, bands and saddle relaxed again in PBEsol, in our DFT code, with steps from PET-MAD (94 atoms): 870 s on 8 vCPUs (AMD EPYC).", "tighter PBEsol relaxations of the phases in our DFT code (94 atoms): 597 s on 8 vCPUs (Intel Xeon).", "PBEsol single points in our DFT code, with a search for lower electronic states (94 atoms): 502 s on 8 vCPUs (Intel Xeon).", "the phases, bands and saddle relaxed again in LDA, in our DFT code, with steps from PET-MAD (94 atoms): 1,148 s on 8 vCPUs (AMD EPYC).", "tighter LDA relaxations of the phases in our DFT code (94 atoms): 166 s on 8 vCPUs (AMD EPYC).", "LDA single points in our DFT code, with a search for lower electronic states (94 atoms): 133 s on 8 vCPUs (AMD EPYC).", "HSE06 single points in our DFT code, with a search for lower electronic states (94 atoms): 63 s on one H100.", "r²SCAN+rVV10 single points in our DFT code, with a search for lower electronic states and Berry phases (94 atoms): 1,161 s on 8 vCPUs (AMD EPYC).", "r²SCAN single points in our DFT code, with a search for lower electronic states and Berry phases (94 atoms): 2,824 s on 8 vCPUs (Intel Xeon).", "PBEsol single points in our DFT code, with a search for lower electronic states and Berry phases (94 atoms): 776 s on 8 vCPUs (Intel Xeon).", "LDA single points in our DFT code, with a search for lower electronic states and Berry phases (94 atoms): 825 s on 8 vCPUs (Intel Xeon).", "r²SCAN+rVV10 single points in our DFT code, with a search for lower electronic states, 2 runs (94 atoms): 216 to 217 s each on 8 vCPUs (AMD EPYC)."]}